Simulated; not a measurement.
{"step": "ScCp2Cl* + Al(N(CH3)2)2* → ScCp2* + Al(N(CH3)2)2Cl*", "abbreviations": {"Cp": "cyclopentadienyl, C5H5"}, "face": "Al₃Sc(111)", "about": "Part of a network of reactions for the thermal atomic layer deposition of Al3Sc on itself. The slab was cut from the crystal at rev-vdW-DF2's lattice (a = 4.094 Å), and is 7.3 Å thick, with its lowest 50% of atoms held and Al and Sc outermost. In rev-vdW-DF2 it had the lowest surface energy of 9 endings of 5 low-index faces that aren't polar, each in its smallest cell, at chemical potentials midway between those of the film's equilibria with its two neighbouring solids. In rev-vdW-DF2's tests of this slab with Cl, CO and an adatom, a finer k-mesh than the energies' moved an energy of adsorption by up to 0.03 eV (2.3%), a wider cell (where the site was the same) by 0.04 eV (2.8%), and more held layers by 0.11 eV (7.6%), where the percentages are of those energies' mean size.", "method": "Plane-wave PAW DFT in our DFT code. rev-vdW-DF2 made the structures and vibrations, from starts that learned potentials proposed, and r²SCAN+rVV10, optB88-vdW and RPBE are single points on those structures. optB88-vdW is close kin to rev-vdW-DF2, so their agreement shows little, and RPBE has no dispersion, so it binds large fragments too weakly. A star marks what is adsorbed. Each fragment is alone in its cell on a clean face, where a film that grows is crowded and rough. Energies are electronic, with no zero-point energy unless they say so. The slab is Al84Sc28, with its lowest 56 atoms held, in a cell of 2.03 nm² by 27.5 Å, with a dipole correction. Its k-mesh is 2×2 shifted for structures and 2×2 shifted for energies, which are extrapolated from a Gaussian smearing of 0.2 eV. Each energy had a search for lower electronic states. rev-vdW-DF2's also tested for a magnet, and the other methods have spin only where it found one. Wavenumbers are with the slab held still, so by the reduced mass the stretch of a bond to one of its atoms is too low, by up to about half where that atom is much the lighter. Reactants and products are each at their lowest found, and apart, from runs that aren't among those timed here. For a metal complex that any cycle doses, a whole silane, H2, O2, O3 and N2O, that is only among the forms in which it lands from the gas. Atoms count as bonded within 1.22 times the sum of their covalent radii plus 0.1 Å, and hollows of different stacking aren't told apart.", "search": "The learned potential PET-MAD began 18 scans and 40 guesses with the bonds half made, and refined the lowest, which it also tried at 24 other places. Another learned potential climbed from 32 copies of the lowest tops. DFT tried 3 of the lowest paths, and a lower one may exist. Moves between sites and conformers are taken to be faster than the step. One calculator jumped between all these structures, which is the likely cause of any warning on its trajectory's energy.", "known_errors": ["Against 15 barriers of small molecules on Ru, Rh, Ir and NiAl, derived from measurements (three are those of functionals that match molecular beams, one of them RPBE), the mean absolute error was 0.41 eV (46% of the mean size) in rev-vdW-DF2, 0.50 (55%) in r²SCAN+rVV10, 0.35 (39%) in optB88-vdW and 0.16 (18%) in RPBE. On average rev-vdW-DF2 put the 7 from the gas 0.56 eV (77%) too low, the 5 splittings on the surface 0.29 eV (31%) too low and the 3 recombinations 0.28 eV (22%) too high. In rev-vdW-DF2, 29 differences between them of over 0.2 eV (0.87 on average) were 58% off, and 86% had the right sign. So rev-vdW-DF2 missed our pass mark (0.2 eV and 25%, with differences under 50% off and 85% right in sign). RPBE met it. Trends between faces are barely tested. No measured case had a halogen, a precursor or a large ligand, or was on Mo or a silicide.", "In all 26 whole reactions that were checked against tabulated enthalpies (of metal halides, carbonyls and RuO₄), all four methods put the way from the gaseous precursor to the film too far uphill, by a mean 1.6 to 1.9 eV a molecule (47% to 57% of the mean size). Their spread doesn't show this error, and how it's shared among the steps is unknown.", "A random 162 steps were searched again on PET-MAD alone, about three times as hard and from another seed. In rev-vdW-DF2 its top was over 0.1 eV lower (about 14% of a typical barrier) in 24, and that much higher in 11. Only 10 of the lower ones were converged saddles that lead to the products, and those were at most 0.5 eV lower.", "As a test of the program alone, VASP made r²SCAN+rVV10 single points on the same structures for 1099 steps of smaller fragments without spin. Its barriers differed from our DFT code's by a mean 0.004 eV (0.6% of their mean size), and by at most 0.03."], "outcome": "The top is a saddle that was converged on DFT's forces, with a negative curvature along its mode. DFT relaxations from its two sides gave the structures before and after it. Those could stop at 0.05 eV/Å, so either may be a shelf and no true minimum.", "top_above_the_reactants_eV": {"rev-vdW-DF2": 0.5, "r²SCAN+rVV10": 0.5, "optB88-vdW": 0.5, "RPBE": 1.16, "range": "0.66 eV, 99% of their mean size (0.00 eV without RPBE)"}, "reaction_energy_eV": {"rev-vdW-DF2": -0.08, "r²SCAN+rVV10": -0.1, "optB88-vdW": -0.01, "RPBE": 0.63, "range": "0.73 eV, 356% of their mean size (0.09 eV without RPBE)", "signs": "differ, but only by RPBE's"}, "rates": {"about": "By transition-state theory, at kT/h over the highest in free energy of the top and the two sides, with no tunnelling, diffusion or count of equivalent paths. Where two fragments meet, a constant is per site, and is to be multiplied by both coverages. The adsorbate's atoms vibrate harmonically on a rigid slab, with imaginary modes and those under 50 cm⁻¹ raised to that, which understates the entropy of what is loosely bound.", "°C": [200, 300, 400], "forward": {"rev-vdW-DF2_zero_point_change_to_the_top_eV": -0.03, "rev-vdW-DF2_prefactor_over_the_top_at_300_°C_per_s": "3.1e+11", "log10_rate_constant_per_s": {"rev-vdW-DF2": [6.5, 7.4, 8.0], "r²SCAN+rVV10": [6.4, 7.3, 8.0], "optB88-vdW": [6.5, 7.4, 8.0], "RPBE": [-0.5, 1.6, 3.1], "range": [7.0, 5.8, 4.9], "range_without_RPBE": [0.1, 0.1, 0.0]}}, "backward": {"rev-vdW-DF2_zero_point_change_to_the_top_eV": -0.03, "rev-vdW-DF2_prefactor_over_the_top_at_300_°C_per_s": "2.3e+13", "log10_rate_constant_per_s": {"rev-vdW-DF2": [7.5, 8.6, 9.3], "r²SCAN+rVV10": [7.2, 8.3, 9.1], "optB88-vdW": [8.3, 9.2, 9.9], "RPBE": [8.0, 9.0, 9.7], "range": [1.1, 0.9, 0.8], "range_without_RPBE": [1.1, 0.9, 0.8]}}}, "in_rev-vdW-DF2": {"apart": {"ScCp2Cl*": "Cl to 1 Sc", "Al(N(CH3)2)2*": "Al to 2 Al and 1 Sc; N to 1 Sc", "Al(N(CH3)2)2Cl*": "Al to 2 Al and 1 Sc; N to 1 Sc; N to 1 Al", "ScCp2*": "Sc to 3 Al and 1 Sc; C to 1 Sc (×5)"}, "along_the_path": {"before": {"eV_against_the_top_on_the_structures_mesh": -0.18, "parting_Sc1–Cl22_Å": 2.69, "forming_Cl22–Al23_Å": 5.07, "bonded": "Sc to 2 Al; H to 1 Sc; Cl to 1 Al and 1 Sc; Al to 3 Al and 1 Sc; N to 1 Al"}, "top": {"eV_against_the_top_on_the_structures_mesh": 0.0, "parting_Sc1–Cl22_Å": 2.71, "forming_Cl22–Al23_Å": 3.02, "bonded": "Sc to 1 Al; Cl to 1 Sc; Al to 3 Al; N to 1 Al"}, "after": {"eV_against_the_top_on_the_structures_mesh": -0.23, "parting_Sc1–Cl22_Å": 3.81, "forming_Cl22–Al23_Å": 2.28, "bonded": "Sc to 2 Al; H to 1 Sc (×2); Cl to 1 Sc; Al to 2 Al and 1 Sc; N to 1 Al"}}, "at_the_top": {"bonds_to_the_slab_Å": {"Sc1–Al(s)": [3.3], "Cl22–Sc(s)": [2.64], "Al23–Al(s)": [2.55, 2.77, 2.99], "N28–Al(s)": [2.1]}, "own_bonds_Å": {"Sc1–C2": 2.58, "Sc1–C4": 2.54, "C2–C4": 1.42, "Sc1–C6": 2.5, "C4–C6": 1.41, "Sc1–C8": 2.47, "C6–C8": 1.42, "Sc1–C10": 2.53, "C2–C10": 1.41, "C8–C10": 1.42, "Sc1–C12": 2.54, "Sc1–C14": 2.51, "C12–C14": 1.42, "Sc1–C16": 2.5, "C14–C16": 1.42, "Sc1–C18": 2.5, "C16–C18": 1.41, "Sc1–C20": 2.53, "C12–C20": 1.42, "C18–C20": 1.42, "Sc1–Cl22": 2.71, "Al23–N28": 1.96, "C24–N28": 1.48, "N28–C29": 1.48, "Al23–N37": 1.8, "C33–N37": 1.45, "N37–C38": 1.45}, "bader_charge_e": "not given, as its basins were doubtful", "work_function_eV": {"clean": 4.43, "with_it": 3.78}, "d_band_centre_of_the_bonded_atoms_when_clean_eV": 1.96, "largest_move_of_a_slab_atom_Å": 0.26, "wavenumbers_cm-1": "72i 24 33 53 53 58 61 84 91 94 102 109 117 122 131 158 168 174 185 186 189 196 211 220 226 239 241 244 268 280 282 289 311 336 365 379 422 510 589 593 596 599 627 697 754 764 774 781 795 820 826 827 833 854 873 881 881 890 961 974 999 1003 1016 1020 1036 1040 1048 1055 1059 1069 1074 1083 1119 1123 1129 1131 1158 1193 1228 1246 1247 1354 1358 1363 1364 1366 1373 1397 1402 1410 1414 1419 1422 1424 1428 1431 1431 1441 1447 1452 1466 2834 2837 2851 2874 2887 2895 2897 2897 2943 2946 2981 2995 3037 3041 3097 3122 3127 3129 3142 3143 3153 3157", "structure_Å": "Sc1 0.00 0.00 2.96; C2 1.52 -2.08 2.92; H3 1.99 -2.51 2.04; C4 0.29 -2.46 3.53; H5 -0.41 -3.20 3.14; C6 0.18 -1.75 4.74; H7 -0.64 -1.85 5.45; C8 1.30 -0.89 4.86; H9 1.51 -0.21 5.68; C10 2.14 -1.11 3.74; H11 3.09 -0.62 3.53; C12 -2.39 0.86 2.88; H13 -3.18 0.72 2.13; C14 -2.27 0.07 4.04; H15 -2.80 -0.86 4.24; C16 -1.37 0.73 4.92; H17 -1.08 0.40 5.92; C18 -0.92 1.91 4.29; H19 -0.20 2.62 4.68; C20 -1.55 1.99 3.02; H21 -1.42 2.81 2.31; Cl22 1.88 1.92 2.63; Al23 1.17 4.80 2.04; C24 3.25 6.68 2.68; H25 3.04 6.81 3.75; H26 2.55 7.35 2.14; H27 4.29 6.99 2.49; N28 3.05 5.27 2.26; C29 4.00 4.45 3.05; H30 3.77 4.52 4.13; H31 3.96 3.40 2.75; H32 5.03 4.82 2.89; C33 -1.26 5.54 3.37; H34 -1.86 4.94 4.09; H35 -1.64 5.27 2.37; H36 -1.47 6.61 3.55; N37 0.15 5.23 3.47; C38 0.66 5.41 4.82; H39 1.71 5.12 4.89; H40 0.09 4.80 5.55; H41 0.58 6.47 5.15; Al(s) -0.26 1.08 -0.15; Sc(s) 2.43 2.07 0.05; Al(s) 3.20 4.98 0.18; Al(s) 0.25 3.97 -0.18; Al(s) 0.87 6.86 -0.10"}}, "notes": ["ScCp2Cl* is taken as it lands from the gas, with no full bond from its Sc to the slab. A form with one may be much lower, and may be the one in which it lands on another face.", "Whatever has over nine atoms other than H is in a wider cell than the rest. Each energy is taken against its own cell's clean slab."], "run_times": ["a search for a fragment's poses with the learned potential PET-MAD (134 atoms): 1,449 s on 16 vCPUs (Intel Xeon).", "a search for a step's saddles with the learned potential PET-MAD (153 atoms): 2,850 s on 16 vCPUs (AMD EPYC).", "rev-vdW-DF2 search for a saddle and its ends in our DFT code, with the learned potential PET-MAD choosing the steps, 2 runs (153 atoms): 922 to 2,198 s each on 16 vCPUs (AMD EPYC).", "rev-vdW-DF2 relaxation of a slab in our DFT code (112 atoms): 53 s on 16 vCPUs (AMD EPYC).", "rev-vdW-DF2 single point on a slab in our DFT code, with a search for lower electronic states, 3 runs (112 to 153 atoms): 47 to 405 s each on 16 vCPUs (AMD EPYC, Intel Xeon).", "r²SCAN+rVV10 single point on a slab in our DFT code, with a search for lower electronic states, 2 runs (112 to 153 atoms): 121 to 153 s each on 16 vCPUs (AMD EPYC).", "optB88-vdW single point on a slab in our DFT code, with a search for lower electronic states, 2 runs (112 to 153 atoms): 37 to 69 s each on 16 vCPUs (AMD EPYC).", "RPBE single point on a slab in our DFT code, with a search for lower electronic states, 2 runs (112 to 153 atoms): 37 to 43 s each on 16 vCPUs (AMD EPYC).", "searches for saddles and their ends with a learned potential, and not DFT (153 atoms): 28 s on one shared H100.", "rev-vdW-DF2 force constants of an adsorbate by finite differences in our DFT code, 7 runs (153 atoms): 984 to 2,557 s each on 16 vCPUs (AMD EPYC, Intel Xeon)."]}